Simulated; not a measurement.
{"formula": "MgPt9Sn2", "space_group": "P4/mmm", "property": "Mössbauer parameters", "of": {"nucleus": "119Sn"}, "method": {"name": "r²SCAN", "program": "dft", "known_error": "In our tests its isomer shifts missed 27 measured ones by 0.12 mm/s on average, and its splittings were typically a quarter off, and too large for tin(II)."}, "notes": ["The parameters are for atoms at rest. Velocities are for the γ ray of 23.87 keV. The splitting has the sign of eQVzz, for the excited level's tabulated quadrupole moment Q of −132 mb (Stone, IAEA, INDC(NDS)-0833, 2021).", "The isomer shift is against CaSnO₃ or SnO₂, from the density at the nucleus by a straight line that is fitted to the measured shifts of 27 sites. How well it ranks similar crystals hasn't been tested.", "Spin–orbit coupling is left out, which can move the gradients at and beside Pt and Sn. In our tests it moved some heavy elements' by next to nothing, and Bi's in Bi₂Se₃ by over half."], "structure": {"cell": {"a": 3.989, "c": 11.994}, "sites": [["Mg", "1a", 0, 0, 0], ["Pt", "1c", 0.5, 0.5, 0], ["Pt", "2e", 0, 0.5, 0.5], ["Pt", "2h", 0.5, 0.5, 0.3321], ["Pt", "4i", 0, 0.5, 0.1609], ["Sn", "2g", 0, 0, 0.3274]], "relaxed_in": "r²SCAN", "starting_structure": "a calculated one from the Alexandria database"}, "values": {"sites": {"Sn": {"isomer_shift_mm_per_s": 1.46, "quadrupole_splitting_mm_per_s": -0.08, "Vzz_1e21_V_per_m2": 0.99, "asymmetry": 0, "Vzz_axis": "along c"}}}, "ground_state": {"method": "r²SCAN", "program": "dft", "energy_above_hull_meV_per_atom": 0, "magnetic_order": "none"}, "notes_on_the_results": {"notes": ["By Löwdin's projections, Sn's valence shell holds 1.47 s and 2.60 p electrons, of which the p orbital along the axis of Vzz holds 0.87 electrons, and the two across it 0.86 each on average. These counts move charge from anions to cations, so they compare only between sites with like neighbours, and to about 0.03 electron. In our tests an imbalance of under 0.2 electron followed the gradient poorly. In a few test crystals an s electron was worth about +3.6 mm/s of shift, and a p electron −0.4."]}, "run_times": {"this_property": ["r²SCAN single point with electric field gradients (12 atoms, 968 k-points): 15 s on 16 vCPUs (AMD EPYC).", "r²SCAN single point with electric field gradients (12 atoms, 486 k-points): 24 s on 4 vCPUs (AMD EPYC).", "r²SCAN single point (12 atoms, 486 k-points): 33 s on 4 vCPUs (AMD EPYC).", "Together these used 7.8 vCPU-minutes."]}}